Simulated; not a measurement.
{"formula": "LuSc2Pd4Si4", "space_group": "Immm", "property": "optical response and colour of a metal", "method": {"name": "r²SCAN", "program": "dft", "known_error": "In our tests on 21 metals, its reflectance near 633 nm missed the measured one by 4 percentage points in the median, but by 19 to 28 in copper, TiN and AuAl₂, and in an earlier test by 38 in VN."}, "notes": ["The spectrum is that of independent particles, without local fields or spin–orbit coupling. The free electrons' damping isn't calculated, but taken as 0.1 eV. The transitions between bands are smeared by 0.1 eV, and their lifetimes, which would smooth peaks and dips, are left out.", "A reflectance is a flat surface's at normal incidence, and the colour is that of its mirror reflection in daylight. They and ε are means over polarisations. The film is free-standing and has that mean ε, and the sunlight is AM1.5G. The sphere is far smaller than the wavelength, and a value for a range is a mean over photon energy.", "The lowest plasmon is taken as the first energy at which ε₁ rises through zero with an ε₂ under 2, or under 5 if that zero is sharp. The strongest peak of energy loss can lie far higher. Over 8 eV ε₁ often grazes zero, so the plasmon can be many eV wide, and another zero could have counted. Its energy hasn't been tested against measurement."], "values": {"unscreened_plasma_energy_of_free_electrons_eV": 3.14, "least_unscreened_plasma_energy_over_polarisations_eV": 2.41, "polarisation_of_plasmon_and_onset": "along a", "lowest_plasmon_eV": 17.1, "interband_onset_eV": null, "reflectance_percent": {"450 nm": 45, "550 nm": 48, "633 nm": 50, "650 nm": 50}, "permittivity_at_633_nm": {"ε1": 5.6, "ε2": 20}, "interband_ε2": {"0.5 eV": 24, "0.75 eV": 19, "1 eV": 13, "1.25 eV": 14, "1.5 eV": 22, "2 eV": 19, "3 eV": 15, "5 eV": 8.2}, "colour_CIELAB": {"L*": 75, "a*": -1, "b*": 3, "C*": 3}, "sunlight_absorbed_by_an_opaque_piece_percent": 51, "daylight_through_a_10_nm_film_percent": 25, "width_of_hyperbolic_range_eV": 0.0, "absorption_of_a_small_sphere_in_water_um2_per_um3": {"400 to 700 nm": 13, "700 to 1350 nm": 4.9}, "mean_interband_ε2_from_800_to_2500_nm": 18}, "structure": {"cell": {"a": 3.97, "b": 6.895, "c": 13.16}, "sites": [["Lu", "2a", 0, 0, 0], ["Sc", "4j", 0.5, 0, 0.3782], ["Pd", "8l", 0, 0.299, 0.3265], ["Si", "4h", 0, 0.1775, 0.5], ["Si", "4i", 0, 0, 0.2235]], "relaxed_in": "r²SCAN", "starting_structure": "a guess, made by putting other elements into another crystal's structure, and relaxing or resizing it with learned potentials"}, "ground_state": {"method": "r²SCAN", "program": "dft", "energy_above_hull_meV_per_atom": 0, "magnetic_order": "none"}, "notes_on_the_results": {"notes": ["The free electrons' plasma energy is 3.14 eV (3.7 along a, 2.4 along b and 3.2 along c). The plasmon is given for light polarised along a, where the crystal conducts best. That polarisation's ε₁ first rises through zero at 1.02 eV, but with an ε₂ of 11 that is too damped to count as a plasmon. The lowest zero that is sharp, or has little loss, is the plasmon at 17.10 eV.", "Up to 8 eV, the mean ε₂ of the transitions between bands has a local peak of 22 at 1.6 eV. For light polarised along a, the ε₂ of the transitions between bands is already over 1 at 0.3 eV, the lowest energy that is looked at, so no onset is given. A clear window, in which it stays under 1 just above the plasmon, is looked for only where the plasmon lies under 5 eV.", "At 633 nm, depending on the polarisation, it reflects 45% along a, 52% along b and 51% along c, a contrast of 7 points.", "The absorption of a small sphere of it in water has no strong, clear peak between 0.5 and 5 eV, but rises to 55 μm² per μm³ by 5 eV. The sphere's plasmon needs ε₁ near −3.5 and a small ε₂.", "From 4.39 eV to 6.35 eV, ε₁ is negative for one polarisation and positive for another, and that is the widest of several such stretches. But to count as hyperbolic it has to be larger in size than ε₂ in both, and no such range is 0.05 eV wide. Within that stretch it comes nearest at 5.32 eV, where ε is 0.41 + 7.7i along a, 1.1 + 7.7i along b and −1.1 + 6.6i along c."]}, "run_times": {"this_property": ["r²SCAN single point with independent-particle optics (11 atoms, 432 k-points, 158 bands, k·p interpolation between the k-points): 66 s on 4 vCPUs (AMD EPYC)."]}}